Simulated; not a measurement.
{"formula": "La2AgP2O", "space_group": "C2/m", "property": "lattice thermal conductivity", "of": {"temperature_K": 600}, "method": {"name": "the phonons' Boltzmann equation with three-phonon, four-phonon and isotope scattering, and wave-like tunnelling between branches, on forces from r²SCAN", "program": "The DFT code, phono3py 4.13 and FourPhonon 1.3, with our own scripts for the force constants", "known_error": "In our test of r²SCAN near 300 K on 7 crystals with such strongly damped phonons, it was typically a factor of 1.4 from the measured value, and mostly too low."}, "notes": ["The crystal is taken as perfectly ordered, and any mixing of its elements on one kind of site, as in a solid solution, would usually lower the conductivity, and greatly if their masses differ widely.", "The conductivity is a mean over directions, for the perfect lattice as it is at 0 K, whether or not that survives to this temperature.", "The force constants were fitted to the forces in 118 randomly displaced supercells, with Born charges found by perturbation theory with r²SCAN.", "The strongest bonds set the cubic forces' share, which says little of a loosely held atom.", "The carriers' medians are weighted by the heat that each mode carries, and that of the free path needn't be the product of the other two. These medians follow whichever modes still carry the heat, so more scattering can raise them.", "The carriers' speed along a direction is only its part that way, and the figures that name no direction are of the mean.", "Branches are counted from the lowest at each wavevector.", "The phonons' mesh has 630 wavevectors, and a listed mode's share of the heat is that of all its equivalent wavevectors together. The modes nearest Γ also stand for the longer waves that the mesh misses, so their shares, and those of the lowest frequencies, depend on the mesh.", "Tunnelling between branches is in the conductivity, and is left out of the shares of the heat and of the medians.", "An element's sites are numbered in the order in which the structure lists them.", "Wavevectors q are in the reciprocal axes of the conventional cell.", "The remaining notes are on the crystal's structure and ground state.", "r²SCAN puts Cu's and Ag's filled d levels too high, so such a compound's gap is typically 0.6 to 1.1 eV too narrow, and can close."], "caution": "Some of these results are doubtful; see the notes after them.", "values": {"conductivity_W_per_m_K": 1.5, "conductivity_by_axis_W_per_m_K": {"a": 0.94, "b": 2.3, "c": 1.2}, "principal_conductivities_W_per_m_K": [0.88, 1.2, 2.3], "isotopically_pure_conductivity_W_per_m_K": 1.5, "conductivity_in_100_nm_grains_W_per_m_K": 1.2, "conductivity_by_axis_within_one_100_nm_grain_W_per_m_K": {"a": 0.77, "b": 1.9, "c": 0.96}, "frequency_below_which_heat_is_carried_in_100_nm_grains_cm-1": {"50%": 53, "90%": 162}, "percent_of_heat_by_the_lowest_three_branches_in_100_nm_grains": 58, "lattice_thermal_diffusivity_mm2_per_s": 0.76, "isochoric_heat_capacity_MJ_per_m3_K": 1.91, "heat_carriers": {"median_free_path_nm": 15, "median_speed_km_per_s": 2.3, "median_lifetime_ps": 5.4, "percent_of_heat_capacity_that_carries_half_the_heat": 0.7}, "heat_carriers_along_the_best_direction": {"median_speed_km_per_s": 1.9, "median_lifetime_ps": 4.5, "percent_of_heat_capacity_that_carries_half_the_heat": 0.78}, "heat_carriers_along_the_worst_direction": {"median_speed_km_per_s": 1.5, "median_lifetime_ps": 5.8, "percent_of_heat_capacity_that_carries_half_the_heat": 0.31}, "frequency_below_which_heat_is_carried_cm-1": {"50%": 42, "90%": 140}, "percent_of_heat_by_frequency_cm-1": {"0 to 20": 11, "20 to 40": 33, "40 to 60": 20, "60 to 80": 12, "80 to 100": 7, "100 to 120": 4, "120 to 140": 3, "140 to 160": 2, "160 to 180": 2, "180 to 200": 2, "over 200": 5}, "percent_of_heat_by_branch": {"1": 18, "2": 26, "3": 22, "4": 6, "5": 4, "6": 3, "7 to 36": 22}, "modes_that_carry_the_most_heat": [{"branch": 3, "at": "q = (0, 0, 1/7)", "equivalent_wavevectors": 2, "frequency_cm-1": 32, "speed_km_per_s": 5.0, "lifetime_ps": 19, "percent_of_heat": 3.8}, {"branch": 3, "at": "q = (0, 1/15, 0)", "equivalent_wavevectors": 2, "frequency_cm-1": 28, "speed_km_per_s": 5.3, "lifetime_ps": 22, "percent_of_heat": 3.7}, {"branch": 2, "at": "q = (0, 1/15, 0)", "equivalent_wavevectors": 2, "frequency_cm-1": 15, "speed_km_per_s": 2.9, "lifetime_ps": 68, "percent_of_heat": 3.3}, {"branch": 2, "at": "q = (0, 1/15, 1/7)", "equivalent_wavevectors": 4, "frequency_cm-1": 24, "speed_km_per_s": 2.8, "lifetime_ps": 25, "percent_of_heat": 2.6}, {"branch": 3, "at": "q = (1/3, 1/15, −1/7)", "equivalent_wavevectors": 4, "frequency_cm-1": 40, "speed_km_per_s": 4.4, "lifetime_ps": 8.7, "percent_of_heat": 2.5}, {"branch": 3, "at": "q = (1/3, 0, −1/7)", "equivalent_wavevectors": 2, "frequency_cm-1": 31, "speed_km_per_s": 4.0, "lifetime_ps": 16, "percent_of_heat": 2.5}, {"branch": 3, "at": "q = (0, 1/15, 1/7)", "equivalent_wavevectors": 4, "frequency_cm-1": 40, "speed_km_per_s": 4.7, "lifetime_ps": 8.2, "percent_of_heat": 2.3}, {"branch": 2, "at": "q = (0, 0, 1/7)", "equivalent_wavevectors": 2, "frequency_cm-1": 16, "speed_km_per_s": 2.7, "lifetime_ps": 30, "percent_of_heat": 1.7}], "heat_capacity_weighted_anharmonic_linewidth_percent_of_frequency": 5.0, "cubic_forces_at_classical_thermal_displacements_percent_of_harmonic": 25, "four_phonon_percent_of_heat_carrying_phonons_scattering": 13, "tunnelling_percent_of_conductivity": 15}, "structure": {"cell": {"a": 15.312, "b": 4.34, "c": 10.157, "beta": 131.01}, "sites": [["La", "4i", 0.1339, 0, 0.3119], ["La", "4i", 0.1726, 0, 0.7307], ["Ag", "4i", 0.4109, 0, 0.1223], ["P", "4i", 0.1517, 0, 0.0312], ["P", "4i", 0.454, 0, 0.55], ["O", "4i", 0.278, 0, 0.6286]], "relaxed_in": "r²SCAN", "starting_structure": "a calculated one, made by putting other elements into a structure from the Materials Project or the Crystallography Open Database and relaxing it with the learned potential PET-OMat"}, "ground_state": {"method": "r²SCAN", "program": "dft", "energy_above_hull_meV_per_atom": 6, "magnetic_order": "none"}, "notes_on_the_results": {"notes": ["The direction of the lowest principal value lies 16° from the normal to b and c.", "The conductivity would be 14% higher without four-phonon scattering, and 1% lower in the relaxation-time approximation.", "Our own correction for the longest sound waves, which phono3py's mesh samples poorly, gives 12% of the conductivity.", "The grains' walls are taken to scatter every phonon. The conductivity in grains includes 0.22 W/(m K) of tunnelling, which was calculated again with the walls' scattering added to the modes' widths. The values by axis within one grain include tunnelling.", "Tunnelling isn't calculated again for the mean values without four-phonon scattering and with one isotope of each element, but is held at 0.22 W/(m K).", "By the fitted force constants, the lowest optical mode at Γ is 56 cm⁻¹, with 45% of its kinetic energy on La (33% on La1 and 12% on La2), 33% on Ag and 20% on P (17% on P1); and the lowest mode of the waves that double the cell, at q = (0, 0, 1/2), is 25 cm⁻¹, moving the atoms mostly along a, with 49% of its kinetic energy on La (28% on La1 and 21% on La2) and 38% on Ag. Under 40 cm⁻¹ the fit can be off by tens of cm⁻¹, and can hide a weak instability. A mode can be low because its atoms are heavy, so these shares needn't show which atom is held most loosely.", "At 600 K its phonons are strongly damped. Heat then also shifts their frequencies, which is left out, and can change the value by a third or more.", "A separate calculation of its harmonic spectrum, by frozen waves, found no imaginary mode at its own wavevectors."]}, "run_times": {"this_property": ["Drawing of randomly displaced supercells: 2 s on 4 vCPUs (AMD EPYC).", "r²SCAN single point, 122 runs: from 16 s (36 atoms, 18 k-points) to 2.9 min (60 atoms, 48 k-points) on 16 vCPUs (AMD EPYC), summing to 80 min.", "r²SCAN DFPT permittivity and Born charges with their ground state (12 atoms, 160 k-points, further k-points of its own for the field's response): 98 s on 16 vCPUs (AMD EPYC).", "phono3py and FourPhonon, phonon Boltzmann transport with three-phonon scattering and randomly sampled four-phonon processes, after a fit of force constants to given forces (12 atoms, 630 three-phonon q-points): 3.6 min on 16 vCPUs (AMD EPYC).", "Together these used 23 vCPU-hours."]}}